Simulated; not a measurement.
{"subject": "Segregation of Mg to the coincidence interface of Ru(0001) with β-Si3N4(0001)", "series": ["Guests at the coincidence interface of Ru(0001) with β-Si3N4(0001), in which the guest changes", "Mg at the interfaces of Ru (hcp), in which the other material or the faces that meet changes"], "method": "Plane-wave PAW r²SCAN, at a cutoff of 510 eV, with no spin–orbit coupling, zero-point energy or entropy. The periodic cell has 318 sites and one guest for every 1.58 nm² of the interface, 13.5 Å from its images. Its size is fixed, and its second interface, whose atoms are held, is 12.5 Å away across the Ru. The learned potential PET-MAD proposed forms at the interface from 33 starts. r²SCAN relaxed 7 of those forms, mostly the likeliest to be lowest. The perfect crystal, in a cell of 96 sites, was searched likewise. The starts had the guest both on sites and in holes, and an atom that it replaces goes to the perfect crystal. A guest beside a vacancy wasn't tried, and a large one may lie lower there. Nor was it tried on the sites of the Si3N4 or inside that, where it may lie lower. Relaxations ran to 0.015 eV/Å, looser than the program's default, on 2 k-points with a Gaussian smearing of 0.25 eV. Each energy is a single point on 16 k-points, at a smearing of 0.15 eV, with a search for lower electronic states, extrapolated to no smearing. In those the program solves a few k-points and interpolates to the rest, which isn't its default, and the search's trials take a coarser mesh. The other cells' meshes are about as dense. The other methods are such single points on r²SCAN's lowest structures, scaled to their own volume of Ru: PBEsol (480 eV, lengths × 0.9954) and RPBE (480 eV, lengths × 1.0116). Neighbours are an element's atoms up to 1.25 times as far as its nearest. A segregation energy is a form's energy less that of the guest's lowest form in the perfect crystal, so a negative one means that the interface binds it. Whether the guest would dissolve or precipitate isn't tested.", "known_errors": "In our tests on 6 cases at interfaces, twice the area moved the lowest segregation energy by 0.04 eV on average (8% of the mean size, and at most 0.11 eV), and the change in the work of separation by 0.07 eV on average (8% of the mean size, and at most 0.18 eV). Harder searches on other potentials found a form over 0.05 eV lower, in the bulk or at the interface, in none of 20 random cases, and on the faces in 4 of 20. None of those tests had a compound wire or SiO2. ", "lab_check": "Too few measurements could be compared to pass or fail our segregation energies at interfaces. Against the only one, a loosely measured enthalpy at Al's interface with Al₂O₃, r²SCAN bound the guest too weakly, by 57% of the measured size.", "clean_interface": {"method": "r²SCAN", "surface_cells_of_wire_and_partner": [25, 3], "angle_between_their_shortest_lattice_vectors_deg": 30.0, "wire_strain_percent": 0, "partner_principal_strains_percent": [2.6, 2.6], "wire_thickness_A": 12.5, "partner_thickness_A": 12.0, "wire_atoms_in_a_full_layer": 25, "wire_atoms_added_at_the_interface": 0, "wires_outer_layers": [{"atoms": 25, "spacing_from_the_partners_first_layer_A": 2.01}], "pairs_across_the_interface": {"Ru-N": {"shortest_A": 2.09, "within_2.6_A": {"pairs_per_nm2": 11.4, "mean_A": 2.26}}, "Ru-Si": {"shortest_A": 2.3, "within_3.08_A": {"pairs_per_nm2": 17.1, "mean_A": 2.69}}}, "work_of_separation_J_m2": 2.63, "work_of_parting_one_layer_within_the_wire_J_m2": 5.14, "found_by": "learned potentials' searches over translations and the number of the wire's atoms, with the lowest forms relaxed in r²SCAN. The orientation and termination were chosen, and the interface was kept sharp."}, "in_the_perfect_crystal": [{"form": "in place of Ru", "r²SCAN": {"site_without_the_guest": {"neighbours": "12 Ru at a mean 2.67 Å", "Voronoi_volume_A3": 13.5}, "guest_to_neighbours_A": {"Ru": [2.69, 2.69, 2.69, 2.69, 2.69, 2.69, 2.74, 2.74, 2.74, 2.74, 2.74, 2.74]}, "guest_Voronoi_volume_A3": 14.1, "largest_move_of_the_host_A": 0.05, "guest_Bader_charge_e": 1.6, "guest_Hirshfeld_moment_muB": 0.0}, "PBEsol": {"guest_Hirshfeld_moment_muB": 0.0}, "RPBE": {"guest_Hirshfeld_moment_muB": 0.0}}], "at_the_interface": [{"form": "interstitial, 1.6 Å from the plane, towards the Si3N4", "such_places_per_nm2": 1.89, "r²SCAN": {"nearest_site_of_the_clean_cell_A": 2.43, "guest_to_neighbours_A": {"N": [2.21, 2.22, 2.49, 2.49, 2.51, 2.72], "Ru": [2.8, 3.06, 3.31], "Si": [2.82, 2.83, 2.84, 2.85, 2.88, 3.07, 3.48]}, "guest_Voronoi_volume_A3": 14.3, "largest_move_of_the_host_A": 0.38, "guest_Bader_charge_e": 1.72, "guest_Hirshfeld_moment_muB": 0.0, "segregation_energy_eV": -2.02}, "PBEsol": {"guest_Hirshfeld_moment_muB": 0.0}}, {"form": "in place of Ru, on the plane", "such_places_per_nm2": 0.63, "r²SCAN": {"site_without_the_guest": {"neighbours": "9 Ru at a mean 2.62 Å and 4 N at a mean 3.22 Å", "Voronoi_volume_A3": 15.0}, "guest_off_that_site_A": 0.95, "guest_to_neighbours_A": {"N": [2.26, 2.7, 2.7, 2.71], "Ru": [2.77, 2.77, 2.77, 2.86, 2.86, 2.87, 3.32, 3.33, 3.33], "Si": [3.03, 3.03, 3.03]}, "guest_Voronoi_volume_A3": 15.7, "largest_move_of_the_host_A": 0.06, "guest_Bader_charge_e": 1.64, "guest_Hirshfeld_moment_muB": 0.0, "segregation_energy_eV": -1.97}}, {"form": "in place of Ru, 1.0 Å from the plane (the roomiest site)", "such_places_per_nm2": 1.89, "r²SCAN": {"site_without_the_guest": {"neighbours": "9 Ru at a mean 2.66 Å, 4 N at a mean 3.35 Å and 2 Si at a mean 3.29 Å", "Voronoi_volume_A3": 15.1}, "guest_off_that_site_A": 0.52, "guest_to_neighbours_A": {"N": [2.68, 2.69, 3.12, 3.25], "Ru": [2.7, 2.71, 2.74, 2.77, 2.85, 2.9, 2.97, 3.01, 3.03], "Si": [2.84, 3.1, 3.55]}, "guest_Voronoi_volume_A3": 15.8, "largest_move_of_the_host_A": 0.13, "guest_Bader_charge_e": 1.62, "guest_Hirshfeld_moment_muB": 0.0, "segregation_energy_eV": -1.6}}, {"form": "in place of Ru, 1.0 Å from the plane", "such_places_per_nm2": 1.89, "r²SCAN": {"site_without_the_guest": {"neighbours": "1 N at a mean 2.15 Å and 9 Ru at a mean 2.68 Å", "Voronoi_volume_A3": 14.2}, "guest_off_that_site_A": 0.57, "guest_to_neighbours_A": {"N": [2.03], "Ru": [2.71, 2.73, 2.74, 2.78, 2.83, 2.94, 2.96, 3.1, 3.13]}, "guest_Voronoi_volume_A3": 15.9, "largest_move_of_the_host_A": 0.18, "guest_Bader_charge_e": 1.62, "guest_Hirshfeld_moment_muB": 0.0, "segregation_energy_eV": -1.52}}, {"form": "in place of Ru, 1.0 Å from the plane", "such_places_per_nm2": 1.89, "r²SCAN": {"site_without_the_guest": {"neighbours": "1 N at a mean 2.49 Å, 9 Ru at a mean 2.68 Å and 1 Si at a mean 2.62 Å", "Voronoi_volume_A3": 14.9}, "guest_off_that_site_A": 0.46, "guest_to_neighbours_A": {"N": [2.26], "Si": [2.61], "Ru": [2.67, 2.68, 2.7, 2.71, 2.94, 2.97, 2.98, 2.99, 3.06]}, "guest_Voronoi_volume_A3": 16.4, "largest_move_of_the_host_A": 0.22, "guest_Bader_charge_e": 1.62, "guest_Hirshfeld_moment_muB": 0.0, "segregation_energy_eV": -1.33}}, {"form": "in place of Ru, 0.9 Å from the plane", "such_places_per_nm2": 1.89, "r²SCAN": {"site_without_the_guest": {"neighbours": "1 N at a mean 2.19 Å and 9 Ru at a mean 2.68 Å", "Voronoi_volume_A3": 14.1}, "guest_off_that_site_A": 0.36, "guest_to_neighbours_A": {"N": [2.07], "Ru": [2.74, 2.75, 2.75, 2.77, 2.78, 2.84, 2.91, 2.94, 2.96]}, "guest_Voronoi_volume_A3": 15.7, "largest_move_of_the_host_A": 0.14, "guest_Bader_charge_e": 1.62, "guest_Hirshfeld_moment_muB": 0.0, "segregation_energy_eV": -1.26}}, {"form": "in place of Ru, 1.0 Å from the plane (the tightest site)", "such_places_per_nm2": 1.89, "r²SCAN": {"site_without_the_guest": {"neighbours": "1 N at a mean 2.09 Å, 1 Si at a mean 2.44 Å and 9 Ru at a mean 2.68 Å", "Voronoi_volume_A3": 12.8}, "guest_to_neighbours_A": {"N": [2.01], "Si": [2.47], "Ru": [2.63, 2.65, 2.65, 2.67, 2.74, 2.8, 2.82, 2.88, 2.93]}, "guest_Voronoi_volume_A3": 13.5, "largest_move_of_the_host_A": 0.13, "guest_Bader_charge_e": 1.62, "guest_Hirshfeld_moment_muB": 0.0}}], "lowest_form": {"segregation_energy_eV": {"r²SCAN": -2.02, "PBEsol": -2.08}, "agreement": "The methods agree on the sign. In r²SCAN and PBEsol the interface binds the guest. They span 0.06 eV, or 3% of the largest."}, "cohesion": {"method": "The cell is parted between its two materials by 13 Å of vacuum, with a dipole correction, and relaxed. The change in the work of separation is the guest's energy on the faces less that in its lowest form at the interface (Rice and Wang's measure), so a positive one strengthens it and a negative one embrittles it. This is ideal brittle parting, with no plasticity, and it matters only as far as the guest gathers there. r²SCAN relaxed 6 of the potential's forms on the faces. The two materials stay joined at the cell's second interface.", "lab_check": "This sort missed its lab check, of the sign of a guest's effect on adhesion. With the guest in the lowest form that counted on either face, r²SCAN (in some cases r²SCAN+rVV10) had the right sign in 12 of 13 cases where it lowers a measured adhesion, and in 6 of 11 where it raises one (3 of 11 before we found values on oxides' faces unsound, and stopped counting them). With the guest kept on the wire's face those were 9 of 13 and 9 of 11. Most of the measurements are loose, and a bare face can be far more reactive than a real one.", "doubts": ["Some of these results are doubtful; see the notes after them."], "with_the_guest_on_the_face_of_the_wire": {"form": "in place of Ru, 0.5 Å beyond the outermost plane of the face of Ru", "r²SCAN": {"site_without_the_guest": {"neighbours": "9 Ru at a mean 2.66 Å"}, "guest_off_that_site_A": 0.54, "guest_to_neighbours_A": {"Ru": [2.82, 2.83, 2.83, 2.83, 2.83, 2.83, 3.0, 3.01, 3.01]}, "largest_move_of_the_host_A": 0.08, "guest_Bader_charge_e": 1.51, "guest_Hirshfeld_moment_muB": 0.0, "change_in_work_function_eV": -0.09, "segregation_energy_eV": -1.89}, "PBEsol": {"guest_Hirshfeld_moment_muB": 0.0}, "RPBE": {"guest_Hirshfeld_moment_muB": 0.0}, "change_in_work_of_separation_eV_per_guest": {"r²SCAN": 0.13, "PBEsol": 0.09}, "at_this_coverage": {"r²SCAN": {"J_m2": 0.01, "percent_of_the_clean_work": 0.5}}, "agreement": "The methods agree on the sign. In r²SCAN and PBEsol it raises the work of this parting, which isn't the easiest. They span 0.04 eV, or 31% of the largest."}, "with_the_guest_on_the_face_of_the_other_material": {"form": "added, in the outermost plane of the face of Si3N4", "r²SCAN": {"guest_to_neighbours_A": {"N": [2.11, 2.11, 2.17], "Si": [2.72, 2.73, 2.94, 3.06, 3.1, 3.13]}, "largest_move_of_the_host_A": 0.43, "guest_Bader_charge_e": 1.71, "guest_Hirshfeld_moment_muB": 0.08, "change_in_work_function_eV": -0.13, "segregation_energy_eV": -2.58}, "PBEsol": {"guest_Hirshfeld_moment_muB": 0.09}, "RPBE": {"guest_Hirshfeld_moment_muB": 0.08}, "change_in_work_of_separation_eV_per_guest": {"r²SCAN": -0.56, "PBEsol": -0.33}, "at_this_coverage": {"r²SCAN": {"J_m2": -0.06, "percent_of_the_clean_work": -2.2}}, "agreement": "The methods agree on the sign. In r²SCAN and PBEsol it lowers the work of separation of the interface. They span 0.23 eV, or 41% of the largest."}, "notes_on_the_results": {"doubts": ["So its faces are metastable, and the value of a guest that disturbs them is unsure by up to about 0.7 eV.", "The bare Si3N4 is rough and soft. "]}}, "structure": {"about": "The lowest form at the interface, relaxed in r²SCAN, in Å, from the guest outwards. The interface is normal to z.", "cell": [[13.522, 0.0, 0.0], [-6.761, 11.71, 0.0], [0.0, 0.0, 24.551]], "atoms": "Mg 0.00 0.00 0.00; N 1.87 1.07 -0.48; N -1.94 0.98 -0.45; N 0.27 -2.40 -0.60; N -0.12 2.32 0.90; N -1.87 -1.45 0.85; N 2.26 -1.22 0.89; Ru -0.30 -1.08 -2.56; Si -1.15 2.52 -0.54; Si 1.64 2.15 0.82; Si -1.47 -2.36 -0.59; Si -2.74 0.12 0.79; Si 2.79 -0.43 -0.59; Ru 1.11 1.33 -2.52; Si 1.29 -2.67 0.78; N -2.19 0.89 2.28; Ru -1.69 1.23 -2.57; N 2.08 1.25 2.27; N 0.29 -2.64 2.23; Si -1.16 2.32 2.32; Si -1.47 -2.45 2.26; Si 2.83 -0.36 2.29; Ru 2.35 -1.02 -2.76; Ru -3.10 -0.98 -2.60; Ru 0.95 -3.31 -2.57; N -0.16 2.29 3.74; N 2.32 3.73 0.66; Ru -0.23 3.71 -2.45; N -1.95 -1.59 3.69; N -4.45 -0.16 0.68; N -2.35 3.82 -0.48; N 2.31 -1.21 3.72; N -2.07 -4.02 -0.50; Si 1.60 2.12 3.71; Si -2.69 0.02 3.69; N 4.56 -0.28 -0.52; Ru -0.32 0.55 -4.61; Ru -1.76 -3.44 -2.66; Si 1.28 -2.66 3.67; N 2.31 -4.09 0.71; Ru 3.75 1.44 -2.63; N -2.20 3.73 2.26; N 4.58 -0.18 2.24; Ru 2.36 3.69 -2.62; N -2.20 -4.06 2.24; N 0.21 5.10 -0.64; Ru 0.97 -1.81 -4.74; Ru -4.38 1.32 -2.62; Ru -1.72 -1.75 -4.68; N -4.51 2.64 0.84; Ru 2.35 0.60 -4.72; N -4.51 -2.75 -0.54; N 4.71 2.32 0.86; Si 1.26 5.13 0.75; Si 5.18 1.42 -0.56; Ru -2.93 3.72 -2.64; Si -4.10 3.54 -0.57; Si -5.11 -1.82 0.75; Ru 1.00 2.90 -4.61; N -0.14 -5.49 0.88; Ru -3.04 0.58 -4.65; Ru 3.75 -3.26 -2.56; N 4.64 -3.09 -0.62; N 0.29 5.16 2.23; N -2.17 0.86 5.13; Si -1.06 -5.51 -0.60; Si -1.53 5.43 -0.59; N 2.09 1.24 5.13; Si 4.07 -3.91 0.78; Si 4.06 3.95 0.75; Ru -1.64 2.89 -4.65; N 2.32 3.73 3.66; Ru 5.00 -0.87 -2.66; Si -5.56 1.23 0.76; N 0.29 -2.64 5.10; N -4.44 -0.17 3.66; Si -3.96 3.54 2.25; Si -1.14 2.30 5.18; N -4.65 -2.64 2.24; Si -3.84 -4.34 -0.56; Si -1.47 -2.47 5.13; Si 2.82 -0.37 5.16; N 4.57 -3.03 2.23; Si 5.28 1.45 2.27; Si 5.66 -1.71 -0.57; N 2.32 -4.08 3.65; Si 1.57 -5.69 0.77; Si -1.47 5.35 2.28; Si -1.16 -5.50 2.27; Ru -4.53 -3.25 -2.60; Si -3.96 -4.26 2.27; Ru -0.34 -4.09 -4.72; Ru 3.70 -1.77 -4.73; Si 5.62 -1.61 2.25; Ru -0.31 -5.64 -2.76; Ru -5.72 -0.93 -2.62; N -4.46 2.69 3.68; Si 1.28 5.16 3.67; N 4.80 2.30 3.71; Si -5.15 -1.79 3.67; Ru 2.36 -4.10 -4.63; Ru 3.72 2.95 -4.64; N -0.16 -5.52 3.71; Ru -4.42 -1.76 -4.67; Ru 2.37 -5.71 -2.56; Si -5.49 1.25 3.67; Si 4.08 -3.89 3.67; N -2.18 3.73 5.17; Si 4.08 3.92 3.67; N -6.64 1.23 -0.54; Ru -0.36 -0.97 -6.80; N 4.58 -0.18 5.16; N 6.66 -1.65 0.83; N -2.18 -4.09 5.16; Ru 5.07 0.65 -4.69; Si 1.60 -5.70 3.66; Ru -3.12 -4.13 -4.67; N -6.49 1.25 2.25; N -0.14 2.28 6.61; Ru 0.99 1.38 -6.79; Ru -3.12 -5.75 -2.49; N -1.95 -1.62 6.55; N -4.80 5.11 -0.64; Ru -4.41 2.92 -4.66; Ru -0.33 5.26 -4.71; Si -2.67 0.00 6.55; Si 1.62 2.11 6.56; N 2.32 -1.23 6.60; Ru -1.69 1.36 -6.78; Si 1.29 -2.66 6.53; Ru 2.35 -0.97 -6.80; N 0.29 5.17 5.12; N -4.68 5.15 2.22; N 4.78 -5.48 0.88; Ru -5.74 3.80 -2.54; Si -3.94 3.54 5.12; Ru 2.32 5.29 -4.61; N -4.68 -2.66 5.11; Ru -5.75 0.60 -4.67; Ru -3.06 -0.97 -6.79; N 4.59 -3.05 5.10; Si 5.29 1.44 5.16; Si -1.47 5.34 5.16; Ru -6.99 1.43 -2.60; Ru 6.32 -3.34 -2.57; Si -1.14 -5.51 5.16; Ru 1.01 -3.33 -6.83; Ru -3.07 5.27 -4.72; Ru -0.34 3.70 -6.78; N 6.61 -1.63 3.68; Ru -1.72 -3.31 -6.80; Si -3.94 -4.27 5.16; Si 5.62 -1.60 5.12; Ru 3.70 1.39 -6.79; N 2.33 3.72 6.57; N -4.43 -0.18 6.57; Ru 5.03 -4.04 -4.72; Ru 5.02 -5.62 -2.76; N 2.33 -4.09 6.55; Ru 2.34 3.71 -6.83; Ru 6.42 -1.75 -4.67; N 4.82 -5.50 3.72; Ru -4.40 1.37 -6.78; N -2.16 0.88 7.95; Ru -3.05 3.70 -6.80; N 2.14 1.20 7.95; N -6.47 1.27 5.11; N -4.43 2.68 6.55; N 0.27 -2.68 7.94; Si 1.28 5.15 6.55; Ru 3.69 -3.32 -6.83; Si -1.11 2.28 8.08; N 4.81 2.30 6.60; Si -1.49 -2.49 8.01; Si -5.16 -1.80 6.54; Ru 5.06 -0.96 -6.80; Si 2.84 -0.40 8.08; N -0.14 -5.52 6.60; Si -5.47 1.25 6.54; N -4.68 5.14 5.10; Si 4.08 -3.90 6.53; Si 4.09 3.91 6.55; Ru -4.43 -3.32 -6.79; Si 1.61 -5.70 6.53; Ru -0.35 -5.66 -6.79; Ru -5.77 -0.97 -6.79; Ru -0.37 0.59 -8.94; Ru -7.09 2.97 -4.63; Ru -5.70 5.26 -4.72; Ru 2.35 -5.64 -6.82; Ru 0.98 -1.75 -8.97; N -2.15 3.71 8.14; Ru -1.70 -1.76 -8.94; Ru 2.34 0.59 -8.96; N 4.58 -0.16 8.14; Ru -3.08 -5.66 -6.78; N -2.19 -4.11 8.14; N 6.61 -1.61 6.55; Ru -3.06 0.61 -8.94; Ru 0.97 2.93 -8.95; N 0.25 5.14 7.95; Ru -1.73 2.93 -8.93; Si -3.90 3.52 8.01; N -4.64 -2.68 7.95; Ru -8.47 3.78 -2.52; N 4.58 -3.00 7.94; Ru -5.75 3.71 -6.80; N -1.96 -1.57 9.33; Si -2.64 -0.02 9.35; N -0.09 2.08 9.50; Si 1.68 1.99 9.41; Si 5.30 1.46 8.08; Si -1.48 5.34 8.08; Si 1.22 -2.71 9.36; Si -1.12 -5.50 8.08; Ru -0.37 -4.08 -8.95; N 4.81 -5.51 6.60; Ru 3.71 -1.75 -8.96; Ru 7.69 -5.68 -2.51; N 2.34 -1.31 9.51; Ru 7.72 -4.10 -4.63; Si 5.62 -1.58 8.01; Ru 6.40 -3.31 -6.81; Ru -7.11 1.40 -6.79; Si -3.96 -4.29 8.08; Ru 3.71 2.93 -8.95; Ru -4.41 -1.76 -8.94; Ru 2.34 -4.09 -8.97; Ru 5.05 -5.65 -6.79; N -8.94 4.85 -0.64; Ru 5.05 0.58 -8.94; Ru -3.06 -4.08 -8.94; N 2.33 3.72 9.34; N -6.49 1.25 7.95; N -4.43 -0.18 9.35; N -8.95 4.77 2.23; Ru -4.42 2.96 -8.95; Ru -0.36 5.28 -8.96; N 2.33 -4.09 9.32; N 9.09 -5.18 0.85; N -4.61 5.13 7.94; Ru 2.34 5.29 -8.94; Ru -5.78 0.59 -8.94; N -4.47 2.65 9.33; Si 1.16 5.15 9.41; Ru -3.08 5.26 -8.95; Si -5.18 -1.82 9.35; Si 4.08 -3.82 9.36; Si -5.47 1.28 9.35; N -0.07 -5.47 9.51; N 4.96 2.45 9.50; Ru -8.48 5.26 -4.71; Si 4.16 4.02 9.41; N 9.07 -5.11 3.71; Ru 5.05 -4.08 -8.97; Si 1.69 -5.74 9.36; Ru 6.38 -1.76 -8.95; Ru -0.38 -0.95 -11.11; Ru 1.00 1.35 -11.09; Ru -1.70 1.39 -11.08; Ru 2.36 -0.98 -11.03; N -8.93 4.76 5.12; Ru -0.38 0.70 11.34; Ru -3.04 -0.96 -11.01; Ru -8.47 3.71 -6.79; Ru 0.96 -1.65 11.39; Ru 2.32 0.61 11.32; N 6.66 -1.63 9.33; Ru -1.73 -1.73 11.36; Ru 0.95 -3.28 -11.11; Ru -0.41 3.75 -11.06; Ru -1.69 -3.29 -11.13; Ru 3.68 1.32 -11.07; Ru 7.76 -5.66 -6.78; Ru -7.12 2.93 -8.95; Ru -5.77 5.27 -8.97; Ru 2.34 3.72 -11.05; Ru -1.73 2.96 11.42; Ru 0.93 3.00 11.51; Ru -3.05 0.63 11.52; Ru -4.44 1.40 -11.01; N 4.73 -5.48 9.51; Ru 3.65 -1.73 11.30; Ru -0.37 -4.12 11.30; Ru -3.10 3.73 -11.13; Ru 3.73 -3.29 -11.11; Ru 5.04 -1.00 -11.13; N 9.08 -5.13 6.60; Ru -0.36 -5.63 -11.03; Ru -4.42 -3.33 -11.08; Ru 2.33 -4.09 11.47; Ru 3.66 2.86 11.51; Ru -4.41 -1.79 11.52; Ru -5.78 -0.99 -11.01; Ru 5.02 0.58 11.42; Ru -0.36 5.29 11.32; Ru -3.05 -4.09 11.42; Ru 7.75 -4.09 -8.94; Ru -4.44 2.92 11.36; Ru 2.34 -5.69 -11.11; Ru -3.02 -5.63 -11.06; Ru -3.05 5.30 11.30; N -8.92 4.81 7.95; Ru 2.41 5.29 11.51; Ru -5.83 0.60 11.52; Ru -5.79 3.70 -11.11; Ru 5.13 -4.12 11.39; Ru 6.41 -1.75 11.36; Ru 6.41 -3.31 -11.11; Ru -7.15 1.38 -11.08; Ru 5.02 -5.66 -11.02; Ru -8.47 5.27 -8.96; Ru -7.22 2.88 11.34; Ru -5.85 5.22 11.39; N 8.88 -5.08 9.50; Ru 7.84 -4.14 11.34; Ru -8.47 3.74 -11.09; Ru 7.72 -5.65 -11.09; Ru -8.49 5.26 11.32"}, "notes_on_the_results": {"doubts": ["In RPBE, at the interface, there's no value. Another form or spin state lies over 0.05 eV below r²SCAN's lowest there, in that method."]}, "run_times": ["relaxations with the learned potential PET-MAD, which propose the guest's sites, 3 runs (96 to 318 atoms): 184 to 434 s each on 16 vCPUs (AMD EPYC, Intel Xeon).", "r²SCAN relaxation, 4 runs (96 to 97 atoms): 80 to 413 s each on 8 vCPUs (AMD EPYC, Intel Xeon).", "r²SCAN single point, with a search for lower electronic states, in the DFT code, 2 runs (96 atoms): 664 to 727 s each on 8 vCPUs (AMD EPYC).", "PBEsol stresses of the perfect crystal, for its lattice, in the DFT code (2 atoms): 13 s on 16 vCPUs (AMD EPYC).", "PBEsol single point, with a search for lower electronic states, in the DFT code, 2 runs (96 atoms): 578 to 722 s each on 8 vCPUs (AMD EPYC).", "RPBE stresses of the perfect crystal, for its lattice, in the DFT code (2 atoms): 13 s on 16 vCPUs (AMD EPYC).", "RPBE single point, with a search for lower electronic states, in the DFT code, 2 runs (96 atoms): 450 to 588 s each on 8 vCPUs (AMD EPYC).", "r²SCAN relaxation, 9 runs (318 to 319 atoms): 409 to 936 s each on 16 vCPUs (AMD EPYC, Intel Xeon).", "r²SCAN single point, with a search for lower electronic states, in the DFT code, 2 runs (318 atoms): 98 to 161 s each on one H200.", "r²SCAN single point, with a search for lower electronic states, in the DFT code, 7 runs (318 to 319 atoms): 1,442 to 3,196 s each on 32 vCPUs (AMD EPYC, Intel Xeon).", "PBEsol single point, with a search for lower electronic states, in the DFT code, 4 runs (318 to 319 atoms): 54 to 157 s each on one H100.", "PBEsol single point, with a search for lower electronic states, in the DFT code, 2 runs (318 atoms): 62 to 79 s each on one H200.", "RPBE single point, with a search for lower electronic states, in the DFT code, 4 runs (318 to 319 atoms): 63 to 157 s each on one H100.", "RPBE single point, with a search for lower electronic states, in the DFT code, 2 runs (318 atoms): 68 to 84 s each on one H200.", "r²SCAN relaxation (318 atoms): 30 s on one H200.", "r²SCAN relaxation, 12 runs (317 to 319 atoms): 21 to 107 s each on one H100.", "r²SCAN relaxation (317 atoms): 533 s on 32 vCPUs (Intel Xeon).", "r²SCAN single point, with a search for lower electronic states, in the DFT code, 4 runs (318 to 319 atoms): 157 to 377 s each on one H100."]}